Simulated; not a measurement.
{"material": "amorphous ZrSiO₄", "defect": "N in place of O", "method": "These results are calculated by density functional theory, in the hybrid HSE06 unless a key names another functional. The film is modelled by 6 periodic cells, with no surface, which were chosen from 8 for a low energy, a wide gap and few dangling bonds. First the learned potential PET-MAD-S 1.6 quenched them from the melt at about 70 K/ps, with springs to keep hot anions from pairing. r²SCAN then aged each by keeping whichever of over 100 local disturbances lowered it, and r²SCAN+rVV10 relaxed it to zero stress. Plain r²SCAN then relaxed its atoms once more. Each site is a random O atom of a cell. The film only relaxes about the defect, and isn't melted or annealed with it, so an impurity that was there during growth may be bonded otherwise. Our plane-wave PAW DFT code relaxed each charge at fixed volume and spin, first in r²SCAN (500 eV) from distorted starts and from the neighbouring charges' structures, and then in HSE06 (450 eV) from the best of those, at Γ. Spin–orbit coupling and zero-point motion are left out. Charged cells have Kumagai and Oba's correction, and vertical levels that of Gake et al., both in our own code, with the film's dielectric constants from perturbation theory in r²SCAN, at Γ in one to three of its cells.", "known_error": "In our tests, mostly on vacancies, H and main-group guests in oxides and nitrides, a site's thermodynamic level in HSE06 moved by 0.05 eV in VASP at the same structures (root mean square), by 0.2 in a cell four times as large, and by 0.2 with 60% more starts, which moved a mean of six sites by 0.1. Most hardly moved, and a few by 1 eV or more. Those starts moved HSE06's vertical levels by 0.4 eV, and formation energies in both HSE06 and r²SCAN by 0.2, apart from two sites in Si₃N₄. Where we compared them, HSE06's gaps of such cells lay from about 1.5 eV under measured ones (SiO₂ and AlN) to about 1 over (Nb₂O₅), so whether a level near an edge is in a real film's gap isn't settled.", "check_against_measurements": "In HSE06, eleven vertical levels in amorphous oxides were 0.9 eV from measured absorption, photoemission and detrapping energies (root mean square), which misses our bar of 0.6, though an absorption also has the attraction that these leave out. The error in a change was 1.2 eV, against 2.1 for predicting none. HSE06's thermodynamic levels in two silicate glasses failed against redox potentials in melts: under 80% of pairs were in order, and changes were worse than predicting none. A melt compensates each charge and these cells don't, and the errors follow the defect's charge, by about 1 eV for each unit.", "definitions": "A level is the Fermi level at which two relaxed charges are equal in energy, whatever barrier lies between them. A vertical level keeps the atoms of its first charge, and has no attraction between electron and hole. Each method's edges are its own highest filled and lowest empty levels of the same cell with nothing added. They can be tail states, and they and the film's own traps can lie on the miscoordinated atoms that a fast quench leaves. U is the level at which a charge gains an electron less that at which it loses one. It is given only at sites where every carrier is on or beside the defect, so its mean needn't be the difference of the mean levels. A carrier counts as spread if under about half of it lies in a sphere of 15 atoms' volume. So small a cell can't hold a shallow, hydrogen-like state. A state with no unpaired electron is spin-restricted. Each method has its own state of each charge, which is the lowest that it found, except that one with a spread carrier has to be 0.7 eV lower to count, and one with a carrier trapped elsewhere 0.5 eV. Charges that weren't tried can be lower, as the film itself can trap further carriers. A bond is any contact within 0.45 Å of the covalent radii's sum that no third atom bridges at over 80°. Formation energies have the Fermi level at the method's own valence edge, and exchange atoms with N₂ molecules and O₂ molecules. They leave out what the glass itself gained, where undoing the defect shows a gain. An atom's spin or share is that in its Voronoi cell.", "charges_tried": ["+1", "0", "−1"], "site": "5 of 6", "place_angstrom": [1.55, 6.72, 8.95], "bonds_of_the_O_that_was_there_in_r2scan": "Si at 1.77, Zr at 2.08, Zr at 2.17 Å", "the_host_cells_atoms_by_number_of_bonds_in_r2scan": {"O": {"2": 34, "3": 36, "4": 2}, "Si": {"4": 16, "5": 2}, "Zr": {"5": 5, "6": 8, "7": 3, "8": 2}}, "structure_before_relaxing_made_from_the_r2scan_host": {"lattice_angstrom": [[11.803, -0.205, 0.02], [-0.202, 11.29, 0.054], [0.018, 0.055, 11.088]], "positions_angstrom": {"O1": [4.84, 5.66, 4.87], "O2": [3.04, 10.7, 7.77], "O3": [6.92, 8.67, 2.44], "O4": [7.75, 3.06, 1.81], "O5": [8.9, 2.7, 4.24], "O6": [6.62, 10.91, 5.34], "O7": [11.42, 4.5, 10.16], "O8": [1.6, 6.0, 0.35], "O9": [10.36, 0.57, 4.8], "O10": [9.71, 6.46, 0.41], "O11": [6.8, 9.79, 11.01], "O12": [1.65, 3.48, 7.23], "O13": [2.8, 0.0, 2.19], "O14": [5.56, 0.78, 7.35], "O15": [2.53, 6.04, 6.78], "O16": [4.6, 2.65, 2.06], "O17": [0.1, 8.46, 0.09], "O18": [9.66, 9.51, 0.78], "O19": [3.45, 1.85, 8.62], "O20": [-0.08, 5.3, 6.83], "O21": [6.94, 4.26, 6.98], "O22": [9.38, 7.53, 2.69], "O23": [0.31, 4.27, 1.89], "O24": [11.56, 6.36, 2.24], "O25": [3.39, 4.48, 8.83], "O26": [10.3, 9.24, 7.21], "O27": [2.0, 6.81, 2.85], "O28": [7.68, 6.57, 7.93], "O29": [9.44, 4.84, 2.73], "O30": [5.14, 10.77, 2.9], "O31": [6.4, 9.01, 8.49], "O32": [1.45, 2.07, 1.13], "O33": [4.17, 3.37, 6.58], "O34": [1.29, 8.64, 7.42], "O35": [7.67, 7.07, 4.68], "O36": [10.91, 10.2, 9.64], "O37": [3.96, 11.21, 5.28], "O38": [0.97, 7.35, 5.25], "O39": [2.26, 9.11, 3.93], "O40": [5.67, 1.91, 4.82], "O41": [4.54, 7.78, 3.48], "O42": [0.74, 11.01, 5.52], "O43": [7.66, 1.37, 10.82], "O44": [4.85, 11.05, 9.63], "O45": [0.52, 0.98, 3.12], "O46": [11.47, 2.11, 9.38], "O47": [3.8, 9.2, 0.56], "O48": [2.64, 4.49, 2.29], "O49": [7.05, 4.51, 3.92], "O50": [8.62, 11.03, 8.54], "O51": [10.36, 7.45, 4.99], "O52": [7.32, 6.33, 1.58], "O53": [0.27, 10.95, 0.82], "O54": [6.78, 4.69, 9.61], "O55": [3.39, 8.17, 6.28], "O56": [9.96, 2.01, 0.9], "O57": [9.12, 4.36, 8.5], "O58": [11.32, 9.68, 3.53], "O59": [10.05, 2.44, 6.69], "O60": [8.86, 8.61, 9.33], "O61": [8.16, 0.5, 2.21], "O62": [6.96, 7.34, 10.33], "O63": [5.2, 5.21, 2.16], "O64": [3.73, 7.69, 8.8], "O65": [4.67, 6.9, 11.0], "O66": [8.72, 9.48, 4.32], "O67": [11.48, 2.94, 4.62], "O68": [10.67, 6.86, 8.58], "O69": [4.23, 4.42, 11.19], "O70": [2.75, 2.14, 4.15], "O71": [1.81, 4.79, 4.79], "Si72": [9.73, 9.84, 8.59], "Si73": [7.65, 4.94, 8.26], "Si74": [3.2, 3.25, 7.83], "Si75": [4.25, 0.46, 8.34], "Si76": [2.5, 7.51, 7.68], "Si77": [9.95, 6.15, 1.97], "Si78": [5.6, 0.52, 5.74], "Si79": [1.34, 0.57, 1.73], "Si80": [8.29, 3.77, 3.19], "Si81": [4.1, 4.13, 1.69], "Si82": [11.12, 9.65, 0.08], "Si83": [11.67, -0.24, 4.31], "Si84": [10.16, 2.16, 5.12], "Si85": [7.5, 7.87, 8.85], "Si86": [8.97, 7.92, 4.28], "Si87": [8.39, 1.69, 1.14], "Si88": [1.3, 5.62, 1.9], "Si89": [1.41, 4.88, 6.36], "Zr90": [2.38, 10.02, 6.02], "Zr91": [6.99, 11.2, 9.65], "Zr92": [3.08, 6.81, 4.72], "Zr93": [0.36, 8.09, 3.58], "Zr94": [11.3, 7.53, 6.87], "Zr95": [6.24, 6.6, 3.38], "Zr96": [5.0, 8.76, 10.14], "Zr97": [8.11, 8.26, 0.83], "Zr98": [10.86, 3.55, 8.13], "Zr99": [7.22, 10.44, 3.47], "Zr100": [1.23, 3.14, 3.44], "Zr101": [3.76, 9.4, 2.48], "Zr102": [5.73, 3.96, 5.52], "Zr103": [11.62, 2.78, 11.2], "Zr104": [4.21, 1.22, 3.32], "Zr105": [3.13, 5.95, 10.06], "Zr106": [11.59, 6.54, 10.23], "Zr107": [6.14, 5.48, 0.19], "N108": [1.55, 6.72, 8.95]}}, "gap_in_hse06_ev": 5.63, "gap_in_r2scan_ev": 4.43, "levels": [{"charges": "+1/0", "above_valence_edge_in_hse06_ev": 2.7, "below_conduction_edge_in_hse06_ev": 2.93, "above_valence_edge_in_r2scan_ev": 1.71}, {"charges": "0/−1", "above_valence_edge_in_hse06_ev": 2.72, "below_conduction_edge_in_hse06_ev": 2.91, "above_valence_edge_in_r2scan_ev": 1.98}], "vertical_levels": [{"from_charge": "0", "to_charge": "+1", "above_valence_edge_in_hse06_ev": 0.14, "below_conduction_edge_in_hse06_ev": 5.49}, {"from_charge": "0", "to_charge": "−1", "above_valence_edge_in_hse06_ev": 4.17, "below_conduction_edge_in_hse06_ev": 1.46}, {"from_charge": "−1", "to_charge": "0", "above_valence_edge_in_hse06_ev": 1.29, "below_conduction_edge_in_hse06_ev": 4.34}], "u_by_charge_in_hse06_ev": {"0": 0.02}, "gained_by_the_glass_itself_in_hse06_ev": 0.02, "states_in_hse06": [{"charge": "+1", "unpaired_electrons": 0, "carriers": "on or beside the defect", "lowest_of_the_charges_tried_at_fermi_levels": "below 2.70 eV", "formation_energy_in_hse06_ev": 2.46, "formation_energy_in_r2scan_ev": 3.34, "correction_included_in_hse06_ev": 0.12, "bonds_of_the_added_N": "O at 1.42, Si at 1.71, Zr at 2.10 Å", "new_bonds_between_anions": ["O15–N108 at 1.42 Å"], "other_minima": [{"uncorrected_energy_over_this_in_hse06_ev": 1.05, "unpaired_electrons": 2}], "unpaired_electrons_tried_in_either_method": [0, 2], "starts": {"HSE06": 2, "r²SCAN": 18}, "largest_force_ev_per_angstrom": 0.014, "relaxed_positions_of_atoms_that_moved_over_0.15_angstrom": {"O2": [3.18, 10.57, 7.59], "O3": [6.9, 8.8, 2.55], "O8": [1.55, 6.14, 0.25], "O10": [9.6, 6.35, 0.52], "O12": [1.55, 3.24, 7.0], "O15": [2.54, 5.74, 6.76], "O16": [4.64, 2.75, 1.95], "O19": [3.27, 1.63, 8.56], "O25": [2.66, 4.05, 9.14], "O29": [9.38, 4.89, 2.92], "O30": [5.24, 10.92, 2.9], "O31": [6.3, 8.81, 8.55], "O33": [4.15, 3.49, 6.92], "O34": [1.25, 8.9, 7.36], "O40": [5.55, 2.02, 4.84], "O41": [4.56, 7.79, 3.67], "O47": [4.15, 8.83, 0.86], "O48": [2.61, 4.51, 2.13], "O52": [7.23, 6.42, 1.68], "O54": [6.92, 4.61, 9.76], "O62": [7.13, 7.34, 10.48], "O63": [5.1, 5.36, 2.08], "O64": [3.16, 8.49, 9.23], "O65": [4.78, 6.76, 10.2], "O68": [11.02, 6.88, 8.67], "O70": [2.76, 2.21, 4.0], "Si74": [2.95, 3.08, 7.9], "Si76": [2.63, 8.12, 7.76], "Si89": [1.33, 4.68, 6.24], "Zr90": [2.35, 10.13, 5.84], "Zr97": [8.04, 8.34, 0.97], "Zr99": [7.31, 10.54, 3.55], "Zr101": [3.94, 9.43, 2.64], "Zr102": [5.62, 3.96, 5.69], "Zr104": [4.25, 1.32, 3.2], "Zr105": [3.03, 5.79, 9.91], "Zr106": [11.33, 6.49, 10.49], "N108": [2.45, 6.43, 7.99]}}, {"charge": "0", "unpaired_electrons": 1, "carriers": "on or beside the defect", "lowest_of_the_charges_tried_at_fermi_levels": "above 2.70 eV and below 2.72 eV", "formation_energy_in_hse06_ev": 5.16, "formation_energy_in_r2scan_ev": 5.05, "bonds_of_the_added_N": "Si at 1.82, Zr at 2.25, Zr at 2.30, Zr at 2.66 Å", "atoms_with_most_spin": [{"atom": "N108", "spin": 0.86}], "unpaired_electrons_tried_in_either_method": [1], "starts": {"HSE06": 1, "r²SCAN": 17}, "largest_force_ev_per_angstrom": 0.036, "relaxed_positions_of_atoms_that_moved_over_0.15_angstrom": {"O2": [3.45, 10.35, 7.96], "O11": [7.11, 9.85, 11.2], "O12": [1.66, 3.33, 6.94], "O15": [2.56, 5.9, 6.66], "O17": [0.13, 8.45, -0.22], "O18": [9.8, 9.37, 0.87], "O19": [3.31, 1.68, 8.43], "O25": [2.91, 4.27, 8.95], "O26": [10.44, 9.33, 7.28], "O28": [7.54, 6.61, 7.99], "O31": [6.24, 8.93, 8.77], "O33": [4.25, 3.48, 6.76], "O34": [1.35, 8.77, 7.31], "O36": [10.8, 10.36, 9.7], "O42": [0.89, 11.08, 5.56], "O44": [4.98, 11.24, 9.71], "O51": [10.35, 7.46, 5.14], "O53": [0.37, 10.82, 0.84], "O55": [3.37, 8.09, 6.16], "O58": [11.36, 9.66, 3.7], "O60": [8.81, 8.73, 9.2], "O62": [7.31, 7.25, 10.48], "O64": [3.47, 7.63, 8.65], "O65": [4.72, 7.03, 10.57], "O68": [10.42, 6.81, 8.54], "O69": [4.19, 4.57, 11.11], "O70": [2.77, 2.22, 4.01], "O71": [1.74, 4.79, 4.64], "Si74": [3.07, 3.17, 7.79], "Si76": [2.38, 7.43, 7.43], "Si89": [1.38, 4.78, 6.23], "Zr91": [7.1, 11.17, 9.85], "Zr96": [4.45, 9.04, 9.74], "Zr105": [3.02, 5.94, 9.94], "Zr106": [11.39, 6.52, 10.18], "Zr107": [6.08, 5.66, 0.13], "N108": [1.27, 6.69, 8.67]}}, {"charge": "−1", "unpaired_electrons": 0, "lowest_of_the_charges_tried_at_fermi_levels": "above 2.72 eV", "formation_energy_in_hse06_ev": 7.87, "formation_energy_in_r2scan_ev": 7.03, "correction_included_in_hse06_ev": 0.13, "bonds_of_the_added_N": "Si at 1.78, Zr at 2.05, Zr at 2.07, Zr at 2.89 Å", "unpaired_electrons_tried_in_either_method": [0], "starts": {"HSE06": 1, "r²SCAN": 9}, "largest_force_ev_per_angstrom": 0.021, "relaxed_positions_of_atoms_that_moved_over_0.15_angstrom": {"O25": [3.54, 4.57, 8.78]}}]}